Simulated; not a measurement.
{"formula": "Tc", "space_group": "P6_3/mmc", "property": "relaxed structure and formation energy", "method": {"name": "r²SCAN", "program": "dft", "known_error": "On elements in our tests, it missed measured volumes by 1.5% on average. Its competing phases and elements may have used one too. Put on one zero, their energies agreed within 0.13 meV per atom in nine of ten, but about one magnetic run in fifty ended in another state."}, "notes": ["A learned potential took the relaxation's first steps, and DFT finished it. No distortion of lower symmetry was looked for, except any that an order of spins or orbitals brings, so the crystal may be unstable against one.", "The hull is built from a list of measured and predicted phases of these elements, in the same method. Most of those were relaxed by a learned potential and then loosely by DFT, which in a few left the potential's cell as it was.", "In our tests the cohesive energies of 22 transition metals missed by 0.4 eV per atom on average, and a compound carries its elements' errors in proportion.", "The density takes Tc's mass number as 98.", "The states at the Fermi level are averaged over about 0.1 eV.", "The formation energy is relative to hcp Tc.", "Technetium has no stable isotope, so this crystal is radioactive."], "values": {"formation_energy_eV_per_atom": 0.0, "energy_above_hull_meV_per_atom": 0, "cohesive_energy_eV_per_atom": 6.26, "band_gap_eV": 0.0, "states_at_fermi_level_per_eV_per_atom": 0.9, "unenhanced_sommerfeld_coefficient_mJ_per_K2_per_mol_of_atoms": 2.12, "density_g_per_cm3": 11.45, "volume_Å3_per_atom": 14.2, "magnetic_order": "none", "dimensions_of_bonding": 3, "is_polar": false, "nearest_neighbours_Å": {"Tc–Tc": 2.7}, "neighbours": {"Tc": "12 Tc (6 at 2.70 and 6 at 2.74 Å) [anticuboctahedron]"}}, "measured": ["Measured at an unlisted temperature: a = 2.740 Å and c = 4.398 Å (Trzebiatowski and Rudzinski, Journal of the Less-Common Metals 6, 244, 1964; COD 1541062). The relaxed volume is 0.7% smaller.", "The measured Debye temperature is 454 K, in the low-temperature limit (quoted by KnowledgeDoor's Elements Handbook).", "The measured melting point is 2430 K (quoted by Wikipedia).", "The measured linear thermal expansion is 8.18 × 10⁻⁶/K, at 293 K (quoted by Wikipedia).", "The measured superconducting critical temperature is about 7.75 K, by magnetisation measurements, on an annealed sample (quoted by a paper on the web site wpw.bnl.gov).", "The measured quadrupole coupling of its Tc atoms is 5.716 MHz, for ⁹⁹Tc, at 293 K, by nuclear magnetic resonance, on a polycrystal (quoted by Vianden, in a table of electric field gradients in metals).", "Measured: Sommerfeld coefficient 4.84 mJ/(K²·mol of atoms).", "Measured: band gap 0 eV (hcp, a metal, no gap).", "Measured: cohesive energy 6.85 eV per atom (hexagonal).", "Measured: cohesive energy 6.81 eV per atom.", "Measured: density 11.5 g/cm³ (at STP).", "Measured: density 11.5 g/cm³ (hexagonal, 293.15 K).", "Measured: volume 14.30 Å³/atom (diffraction)."], "structure": {"cell": {"a": 2.736, "c": 4.38}, "sites": [["Tc", "2c", "1/3", "2/3", 0.25]], "relaxed_in": "r²SCAN", "before_relaxation": {"source": "a measured one from the Crystallography Open Database", "space_group": "P6_3/mmc", "cell": {"a": 2.74, "c": 4.398}, "sites": [["Tc", "2c", "1/3", "2/3", 0.25]]}}, "notes_on_the_results": {"notes": ["The relaxed crystal is itself among the listed phases, one from the Materials Project, and the Materials Project or the COD lists a sample in its space group.", "No lower state came from starting with parallel spins."]}, "run_times": {"relaxation_and_ground_state": ["r²SCAN single point, 3 runs (2 atoms): from 3 s (2,250 k-points, light settings) to 5 s (384 k-points, spin-polarised) on 4 vCPUs, summing to 12 s.", "r²SCAN relaxation, 2 runs (2 atoms): 6 s (3,888 k-points, 6 steps) and 8 s (8,640 k-points, 4 steps) on 4 vCPUs (AMD EPYC).", "r²SCAN single point with band energies (2 atoms, 1,764 k-points, bands at 502 k-points): 6 s on 4 vCPUs (AMD EPYC).", "Together these used 2.1 vCPU-minutes."]}}